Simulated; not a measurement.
{"formula": "Fe2Co5Pt5", "space_group": "C2/m", "property": "electric field gradients and quadrupole couplings", "method": {"name": "r²SCAN", "program": "dft", "known_error": "These runs use the DFT code's usual PAW data, as the ground state did."}, "notes": ["The gradients are for atoms at rest. Vzz is the tensor's principal value of largest size. A coupling is the size of eQVzz/h, for the isotope's tabulated quadrupole moment Q (Stone, IAEA, INDC(NDS)-0833, 2021). A site's number counts its element's sites in the structure's order.", "Spin–orbit coupling is left out, which can move the gradients at and beside Pt. In our tests it moved some heavy elements' by next to nothing, and Bi's in Bi₂Se₃ by over half.", "The gradients are those of the magnetic state, whose order, uneven filling of the orbitals or slight distortion can give a site a gradient or an asymmetry that the structure's symmetry forbids. Where it makes a site's atoms differ, the largest is given. An NQR line leaves out the hyperfine field of that order, which would split it.", "The remaining notes are on the crystal's structure and ground state.", "r²SCAN puts the magnetic metals Cr, Fe and Co too low in energy beside many of their compounds, so one that has been made can seem unstable, most of all where that element is among its competing phases.", "r²SCAN can give a metal moments that are too large, or that the real one lacks, and can choose the wrong order."], "caution": "Some of these results are doubtful; see the notes after them.", "values": {"sites": {"Fe": {"Vzz_1e21_V_per_m2": 1.38, "asymmetry": 0.4}, "Co1": {"Vzz_1e21_V_per_m2": -4.53, "asymmetry": 0.7, "isotope": "59Co", "quadrupole_coupling_size_MHz": 46.0, "highest_NQR_line_MHz": 9.33}, "Co2": {"Vzz_1e21_V_per_m2": 1.15, "asymmetry": 0.97, "isotope": "59Co", "quadrupole_coupling_size_MHz": 11.7, "highest_NQR_line_MHz": 2.24}, "Co3": {"Vzz_1e21_V_per_m2": 1.97, "asymmetry": 0.46, "isotope": "59Co", "quadrupole_coupling_size_MHz": 20.0, "highest_NQR_line_MHz": 4.18}, "Pt1": {"Vzz_1e21_V_per_m2": 8.57, "asymmetry": 0.19, "Vzz_axis": "at 60° to its shortest bond (to Fe)"}, "Pt2": {"Vzz_1e21_V_per_m2": 5.22, "asymmetry": 0.3, "Vzz_axis": "at 60° to its shortest bond (to Co)"}, "Pt3": {"Vzz_1e21_V_per_m2": 5.46, "asymmetry": 0.89, "Vzz_axis": "at 63° to its shortest bond (to Co)"}}}, "structure": {"cell": {"a": 13.315, "b": 2.747, "c": 9.444, "beta": 113.82}, "sites": [["Fe", "4i", 0.0521, 0, 0.7552], ["Co", "2a", 0, 0, 0], ["Co", "4i", 0.1793, 0, 0.5205], ["Co", "4i", 0.2963, 0, 0.2545], ["Pt", "2d", 0, 0.5, 0.5], ["Pt", "4i", 0.3373, 0, -0.0036], ["Pt", "4i", 0.3791, 0, 0.737]], "relaxed_in": "r²SCAN", "starting_structure": "a calculated one from the Alexandria database"}, "ground_state": {"method": "r²SCAN", "program": "dft", "energy_above_hull_meV_per_atom": 80, "magnetic_order": "ferromagnetic"}, "notes_on_the_results": {"notes": ["By Löwdin's projections in the DFT code, Pt1's d orbitals hold 9.07 electrons, and dxy + dx²−y² − (dxz + dyz)/2 − dz² is −0.08, with z along the axis of Vzz; Pt2's d orbitals hold 9.04 electrons, and dxy + dx²−y² − (dxz + dyz)/2 − dz² is −0.04, with z along the axis of Vzz; Pt3's d orbitals hold 9.06 electrons, and dxy + dx²−y² − (dxz + dyz)/2 − dz² is −0.02, with z along the axis of Vzz. These counts move charge from anions to cations, so they compare only between sites with like neighbours, and to about 0.03 electron. A positive imbalance makes Vzz more positive, but uneven p orbitals, which aren't counted, often outweigh it.", "The gradient at Pt1, Pt2 and Pt3 is what is left of large parts that cancel.", "At Fe, Co1, Co2 and Co3, a coarser mesh of k-points may change the gradient by up to a quarter, or by 0.04 × 10²¹ V/m² where it is small.", "We haven't compared a gradient at Pt1, Pt2 and Pt3 with measurement, so the known error doesn't cover it.", "Where the asymmetry is near 1, Vzz's sign and axis say little."]}, "run_times": {"this_property": ["r²SCAN single point with electric field gradients (12 atoms, 1,225 k-points, spin-polarised): 2.1 min on 16 vCPUs (Intel Xeon).", "r²SCAN single point with electric field gradients on a coarser k-mesh as a check (12 atoms, 576 k-points, spin-polarised): 2.2 min on 16 vCPUs (Intel Xeon).", "r²SCAN single point (12 atoms, 576 k-points, spin-polarised): 91 s on 16 vCPUs (AMD EPYC).", "Together these used 93 vCPU-minutes."]}}